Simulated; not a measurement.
{"formula": "Ta6CrRu", "space_group": "I4/mmm", "property": "optical response and colour of a metal", "method": {"name": "r²SCAN", "program": "dft", "known_error": "In our tests on 21 metals, its reflectance near 633 nm missed the measured one by 4 percentage points in the median, but by 19 to 28 in copper, TiN and AuAl₂, and in an earlier test by 38 in VN."}, "notes": ["The spectrum is that of independent particles, without local fields or spin–orbit coupling. The free electrons' damping isn't calculated, but taken as 0.1 eV. The transitions between bands are smeared by 0.1 eV, and their lifetimes, which would smooth peaks and dips, are left out.", "A reflectance is a flat surface's at normal incidence, and the colour is that of its mirror reflection in daylight. They and ε are means over polarisations. The film is free-standing and has that mean ε, and the sunlight is AM1.5G. The sphere is far smaller than the wavelength, and a value for a range is a mean over photon energy.", "The lowest plasmon is taken as the first energy at which ε₁ rises through zero with an ε₂ under 2, or under 5 if that zero is sharp. The strongest peak of energy loss can lie far higher. Over 8 eV ε₁ often grazes zero, so the plasmon can be many eV wide, and another zero could have counted. Its energy hasn't been tested against measurement.", "The remaining notes are on the crystal's structure and ground state.", "r²SCAN puts the magnetic metals Cr, Fe and Co too low in energy beside many of their compounds, so one that has been made can seem unstable, most of all where that element is among its competing phases."], "values": {"unscreened_plasma_energy_of_free_electrons_eV": 5.75, "least_unscreened_plasma_energy_over_polarisations_eV": 4.37, "polarisation_of_plasmon_and_onset": "across c", "lowest_plasmon_eV": 22.7, "interband_onset_eV": null, "reflectance_percent": {"450 nm": 55, "550 nm": 55, "633 nm": 57, "650 nm": 58}, "permittivity_at_633_nm": {"ε1": -0.12, "ε2": 24}, "interband_ε2": {"0.5 eV": 63, "0.75 eV": 36, "1 eV": 35, "1.25 eV": 35, "1.5 eV": 31, "2 eV": 23, "3 eV": 19, "5 eV": 14}, "plasmonic_quality_−ε1/ε2_at_633_nm": 0.01, "colour_CIELAB": {"L*": 79, "a*": 1, "b*": 1, "C*": 1}, "sunlight_absorbed_by_an_opaque_piece_percent": 37, "daylight_through_a_10_nm_film_percent": 19, "width_of_hyperbolic_range_eV": 0.0, "absorption_of_a_small_sphere_in_water_um2_per_um3": {"400 to 700 nm": 12, "700 to 1350 nm": 4.3}, "mean_interband_ε2_from_800_to_2500_nm": 37}, "structure": {"cell": {"a": 4.492, "c": 13.161}, "sites": [["Ta", "4e", 0, 0, 0.2474], ["Ta", "8g", 0, 0.5, 0.1175], ["Cr", "2a", 0, 0, 0], ["Ru", "2b", 0, 0, 0.5]], "relaxed_in": "r²SCAN", "starting_structure": "a calculated one from the Alexandria database"}, "ground_state": {"method": "r²SCAN", "program": "dft", "energy_above_hull_meV_per_atom": 33, "magnetic_order": "none"}, "notes_on_the_results": {"notes": ["The free electrons' plasma energy is 5.75 eV (6.3 across c and 4.4 along c). The plasmon is given for light polarised across c, where the crystal conducts best. That polarisation's ε₁ first rises through zero at 2.20 eV, but with an ε₂ of 21 that is too damped to count as a plasmon. The lowest zero that is sharp, or has little loss, is the plasmon at 22.70 eV.", "For light polarised across c, the ε₂ of the transitions between bands is already over 1 at 0.3 eV, the lowest energy that is looked at, so no onset is given. A clear window, in which it stays under 1 just above the plasmon, is looked for only where the plasmon lies under 5 eV.", "At 633 nm, by axis, ε is −2.6 + 22i across c and 4.9 + 27i along c.", "The absorption of a small sphere of it in water has no strong, clear peak between 0.5 and 5 eV, but rises to 37 μm² per μm³ by 5 eV. The sphere's plasmon needs ε₁ near −3.5 and a small ε₂.", "From 1.19 eV to 2.19 eV, ε₁ is negative for one polarisation and positive for another, and that is the widest of several such stretches. But to count as hyperbolic it has to be larger in size than ε₂ in both, and no such range is 0.05 eV wide. Within that stretch it comes nearest at 1.89 eV, where ε is −3.8 + 23i across c and 4.5 + 26i along c."]}, "run_times": {"this_property": ["r²SCAN single point with independent-particle optics (8 atoms, 512 k-points, 136 bands, k·p interpolation between the k-points): 82 s on 4 vCPUs (AMD EPYC)."]}}